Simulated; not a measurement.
{"formula": "K4CaCl6", "space_group": "R-3c", "property": "Bader charges", "method": {"name": "r²SCAN+rVV10, with Bader's analysis of the density", "program": "our DFT code", "known_error": "In our tests on over 100 crystals, our DFT code's and VASP's mean charges of an element differed by 0.01 e in the median, and by about 0.3 e at most, in perchlorates, where our DFT code's match a calculation with all the electrons."}, "notes": ["A Bader charge is not an oxidation state: in a salt it's usually smaller, and in an alloy it also counts how the atoms share the space.", "Our own script averages the atoms' charges, and gives any maximum of the density on a bond between two like atoms of a non-metal or metalloid to those atoms.", "The remaining notes are on the crystal's structure and ground state.", "The gap of a halide in r²SCAN+rVV10 is typically 25 to 35% too narrow, by our tests."], "values": {"mean_charges_e": {"K": 0.86, "Ca": 1.56, "Cl": -0.84}, "mean_basin_volumes_Å3": {"K": 21.3, "Ca": 12.5, "Cl": 35.1}}, "structure": {"cell": {"a": 12.108, "c": 14.942}, "sites": [["K", "6a", 0, 0, 0.25], ["K", "18e", 0.375, 0, 0.25], ["Ca", "6b", 0, 0, 0], ["Cl", "36f", 0.0312, 0.1951, 0.3947]], "relaxed_in": "r²SCAN+rVV10", "starting_structure": "a calculated one from the Alexandria database"}, "ground_state": {"method": "r²SCAN+rVV10", "program": "our DFT code", "energy_above_hull_meV_per_atom": 7, "magnetic_order": "none"}, "notes_on_the_results": {"notes": ["The basins leave out 2% of the cell, where the density is under 0.001 electrons per bohr³."]}, "run_times": {"this_property": ["Our DFT code, r²SCAN+rVV10 single point with Bader charges (22 atoms, 54 k-points): 24 s on 16 vCPUs (Intel Xeon)."]}}